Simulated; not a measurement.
{"formula": "Zn2Ga5Al4", "space_group": "P-1", "property": "orbital make-up of the electronic states", "method": {"name": "r²SCAN, with Löwdin's projections of the states", "program": "our DFT code", "known_error": "In our tests on 61 crystals, our DFT code and VASP agreed within 0.05 eV on a centre and 1 point on a share nine times in ten, but another choice of orbitals often changes a share by 10 to 60% of itself, and typically moves a centre by 0.1 eV, or by 0.3 for an early metal's d and 0.7 for a metal's p."}, "notes": ["Our DFT code projects the states on free atoms' orbitals, made orthogonal by Löwdin's method, and our own script averages over energy, so counts and shares are approximate.", "A shell's centre is the mean energy of the middle 80% of its filled states, over all its element's atoms, and its marks are the means around their 10% and 90% points. Its count includes its share of the bonds, so a formally empty shell has one too.", "In our tests against measurement (in arXiv:1505.05245 and arXiv:2007.11150), r²SCAN put the d states of Zn and Cd 1.6 to 3.2 eV too high.", "Energies are from the Fermi level, and states are counted down to −17 eV. A shell may have gaps between its marks, so its centre is a mean and needn't be a level. Weight in a distant band can pull a mark far out, and the centre too.", "Densities of states are of both spins, and are converged to about 5%, except beside narrow peaks and in dips. Those at the Fermi level are averaged over about 0.1 eV, so beside a steep edge they take in its tail.", "The rest of the states lies in shells that aren't named, such as most elements' outer s, or in no orbital, as between the atoms. Most metals' empty p shells aren't projected on, so their neighbours' counts and shares take in part of that weight.", "The remaining notes are on the crystal's structure and ground state.", "The crystal's structure is within 0.1 Å of space group C2/m."], "structure": {"cell": {"a": 2.83, "b": 7.086, "c": 9.413, "alpha": 74.12, "beta": 81.81, "gamma": 89.56}, "sites": [["Zn", "2i", 0.1869, 0.4617, 0.6284], ["Ga", "1a", 0, 0, 0], ["Ga", "2i", 0.0883, 0.7187, 0.8232], ["Ga", "2i", 0.3567, 0.8968, 0.283], ["Al", "2i", 0.2761, 0.183, 0.4477], ["Al", "2i", 0.4493, 0.6381, 0.0987]], "relaxed_in": "r²SCAN", "starting_structure": "a calculated one from the Alexandria database"}, "values": {"filled_shells": {"Zn 3d": {"electrons_per_atom": 9.9, "centre_eV": -7.92, "lower_mark_eV": -8.3, "upper_mark_eV": -7.4}, "Ga 4s": {"electrons_per_atom": 1.2, "centre_eV": -5.59, "lower_mark_eV": -10.5, "upper_mark_eV": -1.0}, "Ga 4p": {"electrons_per_atom": 2.0, "centre_eV": -4.57, "lower_mark_eV": -9.5, "upper_mark_eV": -0.9}, "Al 3p": {"electrons_per_atom": 2.1, "centre_eV": -4.75, "lower_mark_eV": -9.5, "upper_mark_eV": -0.9}}, "states_at_the_fermi_level_per_eV_per_atom": 0.35, "mean_states_per_eV_per_atom_in_ranges_from_the_fermi_level": {"−1.5 to 0 eV": 0.32, "−0.3 to 0 eV": 0.34, "0 to 0.3 eV": 0.35, "0 to 1.5 eV": 0.37}, "shares_at_the_fermi_level_percent": {"Ga 4p": 32, "Al 3p": 24, "Ga 4s": 16, "Zn 3d": 1, "the rest": 27}, "states_at_the_fermi_level_per_eV_per_atom_of_its_element": {"Zn 3d": 0.013, "Ga 4s": 0.13, "Ga 4p": 0.24, "Al 3p": 0.23}}, "ground_state": {"method": "r²SCAN", "program": "our DFT code", "energy_above_hull_meV_per_atom": 95, "magnetic_order": "none"}, "notes_on_the_results": {"notes": ["Within 1.5 eV of the Fermi level the density of states, per eV and atom and averaged over about 0.1 eV, is highest (0.39) at the upper end of that range. Within 1.5 eV of the Fermi level it is lowest (0.30) at −1.30 eV."]}, "run_times": {"this_property": ["Our DFT code, r²SCAN single point with density of states (11 atoms, 260 k-points, 1,840-point k-mesh for the density of states): 62 s on 16 vCPUs (AMD EPYC)."]}}